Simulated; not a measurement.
{"formula": "Mg3Rh2AgIn3", "space_group": "P-62m", "property": "relaxed structure and formation energy", "method": {"name": "r²SCAN", "program": "dft", "known_error": "On alloys and other crystals with few anions or none in our tests, it missed measured formation enthalpies by 0.05 eV per atom and volumes by 1.5% on average. Its competing phases and elements may have used any of our builds. Put on one zero, their energies agreed within 0.13 meV per atom in nine of ten, but about one magnetic run in fifty ended in another state."}, "notes": ["A learned potential took the relaxation's first steps, and DFT finished it. No distortion of lower symmetry was looked for, except any that an order of spins or orbitals brings, so the crystal may be unstable against one.", "The hull is built from a list of measured and predicted phases of these elements, in the same method. Most of those were relaxed by a learned potential and then loosely by DFT, which in a few left the potential's cell as it was.", "In our tests the cohesive energies of 22 transition metals missed by 0.4 eV per atom on average, and a compound carries its elements' errors in proportion.", "The states at the Fermi level are averaged over about 0.1 eV.", "The formation energy is relative to hcp Mg, fcc Rh, fcc Ag and tetragonal In.", "Our list of phases has no other structure of this formula, so none was compared."], "values": {"formation_energy_eV_per_atom": -0.322, "energy_above_hull_meV_per_atom": 82, "cohesive_energy_eV_per_atom": 3.22, "band_gap_eV": 0.0, "states_at_fermi_level_per_eV_per_atom": 0.4, "unenhanced_sommerfeld_coefficient_mJ_per_K2_per_mol_of_atoms": 0.93, "density_g_per_cm3": 7.45, "volume_Å3_per_atom": 18.1, "magnetic_order": "none", "dimensions_of_bonding": 3, "is_polar": false, "nearest_neighbours_Å": {"Mg–Rh": 2.73, "Mg–Ag": 2.75, "Rh–In": 2.88}, "neighbours": {"Mg": "2 Rh at 2.73 Å, 2 Ag at 2.75 Å, 6 In (2 at 2.97 and 4 at 3.10 Å) and 2 Mg at 3.20 Å [anticuboctahedron]", "Rh": "3 Mg at 2.73 Å, 6 In at 2.88 Å and 2 Rh at 3.20 Å", "Ag": "6 Mg at 2.75 Å, 3 In at 2.93 Å and 2 Ag at 3.20 Å", "In": "4 Rh at 2.88 Å, 1 Ag at 2.93 Å, 6 Mg (2 at 2.97 and 4 at 3.10 Å) and 2 In at 3.20 Å"}, "lowest_mixture_of_other_formulas": [{"formula": "MgRhIn", "space_group": "P4_2/mmc", "share_of_atoms": 0.524, "formation_energy_eV_per_atom": -0.513, "structure_is_from": "Alexandria"}, {"formula": "MgAg", "space_group": "Pm-3m", "share_of_atoms": 0.222, "formation_energy_eV_per_atom": -0.211, "structure_is_from": "the Materials Project"}, {"formula": "Mg3Rh2In7", "space_group": "C2/c", "share_of_atoms": 0.191, "formation_energy_eV_per_atom": -0.333, "structure_is_by_analogy": true}, {"formula": "RhIn3", "space_group": "P4_2/mnm", "share_of_atoms": 0.064, "formation_energy_eV_per_atom": -0.392, "structure_is_from": "the Materials Project"}], "energy_above_that_mixture_meV_per_atom": 82}, "structure": {"cell": {"a": 7.669, "c": 3.199}, "sites": [["Mg", "3f", 0.2914, 0, 0], ["Rh", "2c", "1/3", "2/3", 0], ["Ag", "1b", 0, 0, 0.5], ["In", "3g", 0.6174, 0, 0.5]], "relaxed_in": "r²SCAN", "before_relaxation": {"source": "a calculated one from the Alexandria database", "space_group": "P-62m", "cell": {"a": 7.719, "c": 3.245}, "sites": [["Mg", "3f", 0.2908, 0, 0], ["Rh", "2c", "1/3", "2/3", 0], ["Ag", "1b", 0, 0, 0.5], ["In", "3g", 0.6168, 0, 0.5]]}}, "notes_on_the_results": {"notes": ["No lower state came from starting with parallel or opposed spins."]}, "run_times": {"relaxation_and_ground_state": ["The learned potential PET-MAD, first guess at the structure, which DFT may not use (9 atoms): 19 s on 4 vCPUs (AMD EPYC).", "r²SCAN single point, 11 runs: from 9 s (9 atoms, 275 k-points, light settings) to 42 s (18 atoms, 150 k-points, spin-polarised, light settings) on 4 vCPUs (AMD EPYC), summing to 3.6 min.", "r²SCAN single point (18 atoms, 198 k-points, spin-polarised, light settings): 32 s on 16 vCPUs (AMD EPYC).", "r²SCAN relaxation (9 atoms, 300 k-points, 4 steps): 19 s on 4 vCPUs (AMD EPYC).", "r²SCAN relaxation (9 atoms, 784 k-points, 5 steps): 15 s on 16 vCPUs (AMD EPYC).", "r²SCAN single point with band energies (9 atoms, 300 k-points, bands at 152 k-points): 13 s on 16 vCPUs (AMD EPYC).", "Together these used 33 vCPU-minutes."]}}